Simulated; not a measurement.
{"material": "AlN with Mg on 8.33% of the cation sites and Si on 8.33% of the cation sites, as a (0001) film at -2% biaxial strain", "wanted": "its permittivity, stiffness and piezoelectric constants", "series": ["AlN with 4 Mg on cation sites and 4 X on cation sites, in a cell of 48 formula units, as a film at -2% strain: the element X changes", "AlN with 4 Mg on cation sites and 4 Si on cation sites, in a cell of 48 formula units, as a film: the strain changes", "AlN with 4 X on cation sites and 4 Si on cation sites, in a cell of 48 formula units, as a film at -2% strain: the element X changes", "AlN with n Mg on cation sites and n Si on cation sites, in a cell of 48 formula units, as a film at -2% strain: the number n changes"], "method": "Plane-wave PAW DFT in our DFT code, at 0 K, in a neutral periodic cell of 48 formula units, Al40Mg4Si4N48, with a smooth cutoff centred at 570 eV (510 in HSE06). Structures were searched with the learned potential PET-MAD, and relaxed on the forces of r²SCAN+rVV10. The cations are in one fixed quasi-random arrangement. The film is a bulk cell with no surfaces, whose plane is held at this strain from the same composition's stress-free wurtzite phase (positive is tensile). Its height is free. Values in r²SCAN, PBEsol and LDA are each relaxed again in that functional, on its own lattice. Gaps are between the last filled and the first empty level on four k-points that include Γ, after a search for lower electronic states, and HSE06's are on the r²SCAN+rVV10 structures. Optical permittivities and Born charges are by perturbation theory, on k-points that our DFT code refines. The ions' harmonic response, the stiffness and the Berry phases are by finite differences on the k-point (¼, ¼, ¼).", "definitions": "Permittivities are relative and at fixed strain, stiffnesses are at fixed field, and piezoelectric constants are the proper ones. All are those of one domain, with no part from moving walls, hopping defects or a change of phase. Axis 3 is c, from a cation to the anion that it bonds along c, and the tensors are averaged about it. d33f = e33/C33 and e31f = e31 − e33·C13/C33 are a clamped film's, kt² = e33²/(e33² + ε₀·ε33·C33), and the sound speed is the longitudinal one at open circuit. Stiffnesses are the slopes of the stress in the strained state, and C13 is that of σ3. The effective polar frequency is that at which one vibration with all the Born charges' strength would give the ions' part of the permittivity. The shifts are means along axis 3, for a field or a strain along it, and linearity is tested only there. Coordinations are Hoppe's effective ones.", "known_errors": ["Mean errors of r²SCAN+rVV10 against measurements at room temperature, with marks that were set beforehand: undoped wurtzites' stiffness, 5% on 15 values (mark 10%); undoped wurtzites' piezoelectric constants, 17% on 6 values (mark 20%); undoped wurtzites' static permittivity, 8% on 5 values (mark 15%); AlScN's stiffness, 5% on 14 values (mark 10%) and 8% on 6 changes with doping (mark 50%); AlScN's piezoelectric constants e, 10% on 11 values (mark 20%) and 22% on 2 changes with doping (mark 50%); AlScN's piezoelectric constants d, 13% on 7 values (mark 30%); d33 in wurtzite alloys other than AlScN, 57% on 4 values (mark 30%), which misses; their gain in d33, 37% on 6 changes with doping (mark 50%); AlN alloys' coupling, 36% on 7 values (mark 30%) and 65% on 2 changes with doping (mark 50%), which misses; AlN alloys' sound speed, 6% on 5 values (mark 7%) and 20% on 3 changes with doping (mark 50%); AlN alloys' static permittivity, 19% on 8 values (mark 20%); wurtzites' optical permittivity, 12% on 11 values (mark 10%) and 37% on 5 changes with doping (mark 50%), which misses.", "For AlN and its alloys alone, the sizes were off by these amounts: static permittivity −35 to +15% (9 values); constants e −13 to +24% (14 values); constants d −22 to +28% (9 values); coupling −4 to +94% (7 values); stiffness −16 to +14% (19 values); optical permittivity −6 to −3% (3 values).", "Most alloys' measured values are films' or resonators', and laboratories differ by up to about half, so that error may not all be the method's. Strained films, GaN's piezoelectric constants and hosts other than AlN, GaN and ZnO weren't checked against measurements.", "Against denser k-meshes, in three alloys, the semilocal permittivities, stiffnesses and e33 moved by 0.2% at most, and the shears' e by under 2%.", "In 8 polar cells VASP, along our DFT code's patterns of shifts, differed on average by 12.6% in the ions' part of ε33, 1.2% in e33 and 0.3% in C33.", "In 12 nitride alloys, the standard deviation between two or three quasi-random arrangements was 0 to 8% in e33, 1 to 12% in d33f and 0 to 5% in ε33."], "phases": {"wurtzite": {"static_permittivity_33": {"r²SCAN+rVV10": 8.98, "r²SCAN": 9.02, "PBEsol": 9.61, "LDA": 9.36}, "static_permittivity_11": {"r²SCAN+rVV10": 7.63, "r²SCAN": 7.64, "PBEsol": 8.16, "LDA": 7.97}, "optical_permittivity_33": {"r²SCAN+rVV10": 4.42, "r²SCAN": 4.4, "PBEsol": 4.82, "LDA": 4.72}, "optical_permittivity_11": {"r²SCAN+rVV10": 4.17, "r²SCAN": 4.15, "PBEsol": 4.52, "LDA": 4.44}, "e33_C_per_m2": {"r²SCAN+rVV10": 1.14, "r²SCAN": 1.09, "PBEsol": 1.2, "LDA": 1.27}, "e31_C_per_m2": {"r²SCAN+rVV10": -0.71, "r²SCAN": -0.69, "PBEsol": -0.74, "LDA": -0.77}, "e15_C_per_m2": {"r²SCAN+rVV10": -0.46, "r²SCAN": -0.45, "PBEsol": -0.49, "LDA": -0.51}, "d33f_pm_per_V": {"r²SCAN+rVV10": 2.72, "r²SCAN": 2.62, "PBEsol": 3.09, "LDA": 3.11}, "e31f_C_per_m2": {"r²SCAN+rVV10": -1.0, "r²SCAN": -0.97, "PBEsol": -1.08, "LDA": -1.12}, "thickness_coupling_kt2_percent": {"r²SCAN+rVV10": 3.7, "r²SCAN": 3.5, "PBEsol": 4.2, "LDA": 4.5}, "C33_GPa": {"r²SCAN+rVV10": 420, "r²SCAN": 418, "PBEsol": 389, "LDA": 408}, "C11_GPa": {"r²SCAN+rVV10": 430, "r²SCAN": 429, "PBEsol": 398, "LDA": 416}, "C12_GPa": {"r²SCAN+rVV10": 167, "r²SCAN": 164, "PBEsol": 160, "LDA": 169}, "C13_GPa": {"r²SCAN+rVV10": 109, "r²SCAN": 107, "PBEsol": 108, "LDA": 115}, "C44_GPa": {"r²SCAN+rVV10": 109, "r²SCAN": 110, "PBEsol": 98, "LDA": 102}, "sound_speed_along_c_km_per_s": {"r²SCAN+rVV10": 11.41, "r²SCAN": 11.39, "PBEsol": 11.06, "LDA": 11.22}, "gap_eV": {"r²SCAN+rVV10": 4.4, "r²SCAN": 4.41, "PBEsol": 3.67, "LDA": 3.9, "HSE06": 5.2}, "lattice_constants_A": {"r²SCAN+rVV10": [3.047, 5.039], "r²SCAN": [3.05, 5.045], "PBEsol": [3.056, 5.053], "LDA": [3.032, 5.013]}, "what_explains_them_in_r²SCAN+rVV10": {"c_over_a": 1.654, "mean_u": 0.3762, "least_and_most_buckling_of_a_column_A": [0.53, 0.7], "volume_per_cation_site_A3": 20.26, "density_g_per_cm3": 3.349, "by_element": {"Al": {"coordination": 3.9, "bond_A": 1.867, "bader_charge_e": 2.5, "born_charge_11_33_e": [2.53, 2.67], "shift_against_N_pm_per_MV_per_cm": 0.2, "shift_against_N_pm_per_percent_of_strain": 0.77}, "Mg": {"coordination": 4.0, "bond_A": 2.0, "bader_charge_e": 1.69, "born_charge_11_33_e": [1.81, 1.93], "shift_against_N_pm_per_MV_per_cm": 0.19, "shift_against_N_pm_per_percent_of_strain": 1.02}, "Si": {"coordination": 4.0, "bond_A": 1.765, "bader_charge_e": 3.16, "born_charge_11_33_e": [3.09, 3.22], "shift_against_N_pm_per_MV_per_cm": 0.15, "shift_against_N_pm_per_percent_of_strain": 0.71}, "N": {"coordination": 3.8, "bond_A": 1.862, "bader_charge_e": -2.49, "born_charge_11_33_e": [-2.52, -2.66]}}, "mean_stress_in_the_plane_GPa": -10.1, "effective_polar_frequency_11_33_per_cm": [697, 640], "ions'_part_of_the_permittivity_33": {"linear": 4.56, "between fields of ±1 MV/cm": 4.56}, "with_the_ions_clamped": {"e33_C_per_m2": -0.51, "C33_GPa": 514}, "ions'_part_of_e33_C_per_m2": {"linear": 1.65, "between strains of ±0.5%": 1.65}}}}, "changes": {"from": "AlN with Mg on 8.33% of the cation sites and Si on 8.33% of the cation sites, as a (0001) film at 0% biaxial strain", "the wurtzite phase's static permittivity along c": {"r²SCAN+rVV10": -0.33, "r²SCAN": -0.32, "PBEsol": -0.38, "LDA": -0.37, "methods_agree_on_the_sign": "yes"}, "the wurtzite phase's e33, in C/m²": {"r²SCAN+rVV10": -0.35, "r²SCAN": -0.35, "PBEsol": -0.37, "LDA": -0.37, "methods_agree_on_the_sign": "yes"}, "the wurtzite phase's d33 with its plane clamped, in pm/V": {"r²SCAN+rVV10": -1.39, "r²SCAN": -1.35, "PBEsol": -1.61, "LDA": -1.57, "methods_agree_on_the_sign": "yes"}, "the wurtzite phase's thickness coupling kt², in %": {"r²SCAN+rVV10": -3.2, "r²SCAN": -3.0, "PBEsol": -3.5, "LDA": -3.7, "methods_agree_on_the_sign": "yes"}, "the wurtzite phase's C33, in GPa": {"r²SCAN+rVV10": 57, "r²SCAN": 56, "PBEsol": 55, "LDA": 59, "methods_agree_on_the_sign": "yes"}}, "r²SCAN+rVV10_structure_of_the_wurtzite_phase": {"cell_A": [[9.141, 0.0, 0.0], [0.0, 10.555, 0.0], [0.0, 0.0, 10.077]], "fractional_positions": {"Al": "0.9989 0.9991 0.9984; 0.1676 0.2492 0.9975; 0.0010 0.1666 0.2497; 0.1651 0.4140 0.2513; 0.0017 0.9995 0.5008; 0.1690 0.2490 0.5018; 0.9992 0.1672 0.7500; 0.1678 0.4162 0.7460; 0.0009 0.4990 0.9966; 0.1690 0.7498 0.9985; 0.9986 0.6656 0.2532; 0.1674 0.9180 0.2511; 0.0002 0.5013 0.5033; 0.1615 0.7519 0.5021; 0.0003 0.6679 0.7503; 0.1651 0.9170 0.7520; 0.3347 0.9980 0.9959; 0.5011 0.2515 0.9994; 0.3336 0.1661 0.2490; 0.4985 0.4159 0.2493; 0.4963 0.2489 0.5022; 0.3350 0.1639 0.7510; 0.3324 0.5009 0.0014; 0.4989 0.7471 0.9956; 0.5023 0.9194 0.2523; 0.5030 0.7515 0.4997; 0.5002 0.9153 0.7510; 0.8318 0.2524 0.9961; 0.6642 0.1668 0.2525; 0.6648 0.9997 0.5013; 0.8331 0.2477 0.5006; 0.6651 0.1676 0.7490; 0.8331 0.4176 0.7491; 0.6676 0.5005 0.9968; 0.8331 0.7507 0.9959; 0.8310 0.9197 0.2545; 0.6664 0.5005 0.5005; 0.8348 0.7522 0.5024; 0.6686 0.6677 0.7474; 0.8349 0.9171 0.7497", "Mg": "0.3328 0.0004 0.5027; 0.4996 0.4170 0.7502; 0.3336 0.6682 0.7489; 0.6674 0.0012 0.9970", "Si": "0.3330 0.6631 0.2514; 0.3310 0.4977 0.4989; 0.8354 0.4167 0.2518; 0.6692 0.6658 0.2537", "N": "0.9982 0.9992 0.1877; 0.1658 0.2515 0.1859; 0.0006 0.1688 0.4364; 0.1714 0.4219 0.4379; 0.9999 0.0030 0.6876; 0.1661 0.2492 0.6889; 0.9989 0.1679 0.9396; 0.1680 0.4171 0.9374; 0.9914 0.4956 0.1919; 0.1759 0.7424 0.1941; 0.9974 0.6639 0.4370; 0.1568 0.9104 0.4319; 0.0000 0.4995 0.6884; 0.1557 0.7552 0.6841; 0.0012 0.6650 0.9428; 0.1649 0.9156 0.9426; 0.3344 0.9978 0.1869; 0.5007 0.2524 0.1892; 0.3319 0.1781 0.4309; 0.4921 0.4240 0.4381; 0.3318 0.9979 0.7022; 0.4987 0.2407 0.6835; 0.3342 0.1676 0.9409; 0.4990 0.4204 0.9552; 0.3303 0.5071 0.1951; 0.5016 0.7354 0.1969; 0.3328 0.6574 0.4298; 0.5084 0.9100 0.4332; 0.3229 0.4966 0.6654; 0.5118 0.7526 0.6802; 0.3323 0.6642 0.9505; 0.4924 0.9080 0.9374; 0.6679 0.0018 0.1980; 0.8320 0.2621 0.1913; 0.6660 0.1699 0.4385; 0.8340 0.4164 0.4268; 0.6685 0.0004 0.6893; 0.8343 0.2524 0.6860; 0.6671 0.1793 0.9338; 0.8346 0.4194 0.9383; 0.6771 0.5045 0.1973; 0.8233 0.7453 0.1920; 0.6692 0.6647 0.4264; 0.8338 0.9170 0.4405; 0.6782 0.5054 0.6807; 0.8347 0.7500 0.6874; 0.6676 0.6655 0.9387; 0.8440 0.9106 0.9338"}}, "run_times": ["one phase's search with PET-MAD, and its r²SCAN+rVV10 relaxations in our DFT code, 2 runs (96 atoms): 131 to 219 s each on 8 vCPUs (AMD EPYC).", "one phase's r²SCAN+rVV10 relaxations in our DFT code as a clamped film, with starts and steps from PET-MAD (96 atoms): 204 s on 8 vCPUs (Intel Xeon).", "r²SCAN+rVV10 relaxations and responses to fields and strains, for 1 phase, in our DFT code (96 atoms): 724 s on 16 vCPUs (AMD EPYC).", "the phases relaxed again in r²SCAN, in our DFT code, with steps from PET-MAD (96 atoms): 99 s on 8 vCPUs (Intel Xeon).", "r²SCAN relaxations and responses to fields and strains, for 1 phase, in our DFT code (96 atoms): 426 s on 16 vCPUs (Intel Xeon).", "the phases relaxed again in PBEsol, in our DFT code, with steps from PET-MAD (96 atoms): 58 s on 8 vCPUs (Intel Xeon).", "PBEsol relaxations and responses to fields and strains, for 1 phase, in our DFT code (96 atoms): 772 s on 16 vCPUs (AMD EPYC).", "the phases relaxed again in LDA, in our DFT code, with steps from PET-MAD (96 atoms): 121 s on 8 vCPUs (Intel Xeon).", "LDA relaxations and responses to fields and strains, for 1 phase, in our DFT code (96 atoms): 985 s on 16 vCPUs (Intel Xeon).", "HSE06 single points in our DFT code, with a search for lower electronic states (96 atoms): 171 s on 16 vCPUs (Intel Xeon)."]}